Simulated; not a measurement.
{"formula": "GaAl2P3", "space_group": "Cc", "property": "point defect", "of": {"defect": "interstitial H"}, "method": {"name": "HSE06 supercell at one k-point, with the atoms held where r²SCAN left them after a search in PBEsol, and corrected for its size", "program": "VASP 6.6.1, with our DFT code for the band gap and the permittivities, and pydefect 0.10.1 for the correction", "known_error": "Hydrogen's levels were 0.09 eV from measured ones on average in eight semiconductors."}, "notes": ["Charges from +1 to −1 were calculated, in a supercell of 48 atoms whose images lie 10.2 Å apart. There, at one mean-value k-point, away from Γ, VASP relaxed eleven defect structures with PBEsol, and then, with r²SCAN, the best at each charge that the defect held. A relaxation stops, often at its first step in the second functional, once it is predicted to gain under 4 meV more in the first or 8 meV in the second, and that gain is counted. One that runs out of steps may have up to 50 meV left. The size correction (after Kumagai and Oba) uses a static permittivity of 10.1.", "Only its likeliest places were calculated, so a lower one may have been missed. Only the nearest neighbours are listed, so longer bonds may be left out.", "The remaining notes are on the crystal's structure and ground state.", "The gap in r²SCAN is typically 20 to 30% too narrow, by our tests."], "values": {"host_band_gap_eV": 2.29, "stable_charges": [1, -1], "transition_levels": [{"charges": "+1/-1", "above_valence_band_eV": 1.28, "below_conduction_band_eV": 1.01}]}, "structure": {"cell": {"a": 6.702, "b": 11.606, "c": 6.701, "beta": 109.48}, "sites": [["Ga", "4a", 0, 0.083, 0], ["Al", "4a", 0.0002, 0.2499, 0.5001], ["Al", "4a", 0.4996, 0.0834, 0.5], ["P", "4a", 0.3749, 0.4168, 0.1252], ["P", "4a", 0.3752, 0.2503, 0.6251], ["P", "4a", 0.3749, 0.0834, 0.125]], "relaxed_in": "r²SCAN", "starting_structure": "a calculated one from the Alexandria database"}, "ground_state": {"method": "r²SCAN", "program": "our DFT code", "energy_above_hull_meV_per_atom": 3, "magnetic_order": "none"}, "notes_on_the_results": {"notes": ["VASP then ran HSE06 on three of the defect's structures and on the perfect cell, with the atoms held. Those are the states that were stable in r²SCAN or might become so, and the hybrid hasn't tested any other charge. The valence-band top is the perfect cell's highest level, moved by r²SCAN's step from its k-point to the true top, and the gap of 2.3 eV is HSE06's by our DFT code.", "As the Fermi level rises through the gap, the defect's charge goes from +1 to −1. (+1/−1) lies 1.28 eV above the valence-band top and 1.01 eV below the conduction-band bottom. It takes more than one electron at once (negative U), and there the charge 0 lies 0.70 eV higher.", "Counting from the valence-band top, the study from r²SCAN's energies, in the same gap, has (+1/−1) at 1.28 eV.", "At a charge of +1, it has 1 P at 1.40 Å. At a charge of −1, it has 3 Al at 1.86 to 2.18 Å."]}, "run_times": {"this_property": ["Our DFT code, r²SCAN single point (12 atoms, 36 k-points): 8 s on 4 vCPUs (AMD EPYC).", "Our DFT code, HSE06 single point with band energies (12 atoms, 36 k-points, bands at 2 k-points): 63 s on 16 vCPUs (AMD EPYC).", "Our DFT code, r²SCAN single point with band energies (12 atoms, 84 k-points, bands at 4 k-points): 11 s on 4 vCPUs (AMD EPYC).", "Our DFT code, r²SCAN DFPT Γ-point phonons, permittivity and Born charges with their ground state (12 atoms, 4×4×4 k-mesh, 6×6×6 k-mesh for the density and further k-points of its own for the field's response): 83 s on 16 vCPUs (AMD EPYC).", "pydefect, finite-size charge corrections, 13 runs: 2 to 3 s each on 4 vCPUs, summing to 27 s.", "Its runs, timed or not, include those on the perfect crystal, and the semilocal search for the defect's structures."]}}